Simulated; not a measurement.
{"formula": "CdCo2F6", "space_group": "P-31m", "property": "refractive index and optical absorption", "method": {"name": "r²SCAN+U by independent particles, moved to HSE06's gap, without excitons, local fields, phonons or spin–orbit coupling", "program": "dft", "known_error": "We have no test on magnets, and in our tests on 54 other crystals with direct gaps over 1.2 eV, it missed the refractive index measured below the gap by 3% on average."}, "notes": ["In a magnet one shift for all transitions is crude, and those within an ion's own shell, which colour many such crystals, are missing.", "The onsets share the error of HSE06's gap. In our tests on 44 magnetic insulators of 3d metals, HSE06 missed the measured gap, mostly an edge of absorption, by 0.7 eV on average, and was usually too wide.", "The remaining notes are on the crystal's structure and ground state.", "In our tests on five chlorides and bromides, the gap in r²SCAN with a U was up to 1.5 eV too narrow. We have tested no fluoride, whose gap may be several eV too narrow.", "r²SCAN+U can choose the wrong magnetic order, or give one to a crystal that really has none."], "caution": "The crystal's structure or ground state is in some doubt; see the notes after the results.", "values": {"refractive_index_at_long_wavelengths": 1.55, "electronic_permittivity": 2.4, "refractive_index_at_589_nm": 1.56, "refractive_index_at_589_nm_by_polarisation": {"across c": 1.57, "along c": 1.54}, "birefringence_at_long_wavelengths": 0.03, "birefringence_at_589_nm": 0.032, "abbe_number": 59, "onset_of_direct_absorption_at_1_per_μm_eV": 4.93, "onset_above_band_gap_eV": 0.94, "onset_of_direct_absorption_at_10_per_μm_eV": 6.91, "direct_absorption_at_589_nm_per_μm": 0, "efficiency_of_an_ideal_solar_cell_0.5_μm_thick_by_direct_absorption_percent": 0.0}, "structure": {"cell": {"a": 5.327, "c": 4.681}, "sites": [["Cd", "1a", 0, 0, 0], ["Co", "2d", "1/3", "2/3", 0.5], ["F", "6k", 0.3471, 0, 0.2719]], "relaxed_in": "r²SCAN+U (U = 2.3 eV on Co)", "starting_structure": "a calculated one from the Alexandria database"}, "ground_state": {"method": "r²SCAN+U", "program": "dft", "energy_above_hull_meV_per_atom": 25, "magnetic_order": "antiferromagnetic", "kind_of_order_is_decided_in_this_method": false}, "notes_on_the_results": {"notes": ["Every transition is moved up by 0.91 eV, which makes the least direct gap 3.99 eV, as in HSE06. That is also its band gap.", "The transition across r²SCAN+U's least direct gap is weak: its Kane energy 2|p|²/m is 0.03 eV, as a mean over polarisations (0.05 across c and 0.00 along c). That is summed over the 2 transitions within about 0.03 eV of the lowest. The first transition at that point whose mean Kane energy is 1 eV or more lies 2.68 eV higher.", "Direct absorption that is under 1 per μm, but can still matter in a thick piece, begins at the least direct gap of 3.99 eV.", "Some polarisation reaches 1 per μm at 4.92 eV, and at 5.61 eV all of them do, a spread of 0.70 eV. By axis, it is first reached at 4.92 eV across c and 5.61 eV along c. In between, the strongest absorption falls back to 0.94 per μm, at 5.32 eV.", "Up to 11 eV, the mean ε₂, smoothed by 0.1 eV, has peaks of 1.6 at 8.9 eV and 2.1 at 10.0 eV.", "The remaining notes are on the crystal's structure and ground state.", "The magnetic order is undecided, since the lowest states are too close to rank with confidence.", "The gap depends on the order: in r²SCAN+U and on the same k-points, another state, with a net moment of 6.0 μB per formula unit, has a gap that is 0.12 eV narrower."]}, "run_times": {"this_property": ["HSE06 single point (18 atoms, 32 k-points, spin-polarised): 24 s on 16 vCPUs (Intel Xeon).", "r²SCAN+U single point with independent-particle optics (18 atoms, 196 k-points, 168 bands, k·p interpolation between the k-points, spin-polarised): 45 s on 16 vCPUs (Intel Xeon).", "r²SCAN+U single point with independent-particle optics (18 atoms, 196 k-points, 1 k-point for the optics, 48 empty bands, spin-polarised): 27 s on 16 vCPUs (Intel Xeon).", "Together these used 26 vCPU-minutes."]}}